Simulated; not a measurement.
{"formula": "Y5Ru4Sn", "space_group": "P4/mmm", "property": "Mössbauer parameters", "of": {"nucleus": "119Sn"}, "method": {"name": "r²SCAN", "program": "dft", "known_error": "In our tests its isomer shifts missed 27 measured ones by 0.12 mm/s on average, and its splittings were typically a quarter off, and too large for tin(II)."}, "notes": ["The parameters are for atoms at rest. Velocities are for the γ ray of 23.87 keV. The splitting has the sign of eQVzz, for the excited level's tabulated quadrupole moment Q of −132 mb (Stone, IAEA, INDC(NDS)-0833, 2021).", "The isomer shift is against CaSnO₃ or SnO₂, from the density at the nucleus by a straight line that is fitted to the measured shifts of 27 sites. How well it ranks similar crystals hasn't been tested.", "Spin–orbit coupling is left out, which can move the gradients at and beside Sn. In our tests it moved some heavy elements' by next to nothing, and Bi's in Bi₂Se₃ by over half."], "structure": {"cell": {"a": 3.432, "c": 17.789}, "sites": [["Y", "1a", 0, 0, 0], ["Y", "2g", 0, 0, 0.1885], ["Y", "2g", 0, 0, 0.3753], ["Ru", "2h", 0.5, 0.5, 0.0952], ["Ru", "2h", 0.5, 0.5, 0.2861], ["Sn", "1d", 0.5, 0.5, 0.5]], "relaxed_in": "r²SCAN", "starting_structure": "a calculated one from the Alexandria database"}, "values": {"sites": {"Sn": {"isomer_shift_mm_per_s": 2.06, "quadrupole_splitting_mm_per_s": 0.99, "Vzz_1e21_V_per_m2": -12.0, "asymmetry": 0, "Vzz_axis": "along c"}}}, "ground_state": {"method": "r²SCAN", "program": "dft", "energy_above_hull_meV_per_atom": 62, "magnetic_order": "none"}, "notes_on_the_results": {"notes": ["By Löwdin's projections, Sn's valence shell holds 1.41 s and 2.92 p electrons, of which the p orbital along the axis of Vzz holds 1.09 electrons, and the two across it 0.92 each on average. These counts move charge from anions to cations, so they compare only between sites with like neighbours, and to about 0.03 electron. In our tests an imbalance of under 0.2 electron followed the gradient poorly. In a few test crystals an s electron was worth about +3.6 mm/s of shift, and a p electron −0.4."]}, "run_times": {"this_property": ["r²SCAN single point with electric field gradients (10 atoms, 1,944 k-points): 12 s on 16 vCPUs (AMD EPYC).", "r²SCAN single point with electric field gradients (10 atoms, 900 k-points): 60 s on 4 vCPUs (Intel Xeon).", "r²SCAN single point (10 atoms, 392 k-points): 53 s on 4 vCPUs (Intel Xeon).", "Together these used 11 vCPU-minutes."]}}